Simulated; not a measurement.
{"material": "amorphous Ge₃₅Se₃₄Te₃₁", "family": "infrared chalcogenide glasses", "design": {"base": "Ge", "second": "Te", "second_percent": 31, "third": "Se", "third_percent": 34, "fourth": null, "fourth_percent": 0}, "nominal_atomic_percent": {"Ge": 35.0, "Se": 34.0, "Te": 31.0}, "method": "One cell of this glass, which learned potentials quenched from the melt and DFT then relaxed. One cell's values scatter about the glass's. The melts were cooled under a load, which was chosen to bring six trial glasses near their measured densities. So fast a quench leaves more disorder than a real glass has, and the composition may really crystallise or unmix. VASP then calculated the cells in r²SCAN+rVV10 at one k-point, without spin. A cell counts as relaxed if no force is over 0.15 eV/Å. A learned potential proposes how the ions follow a strain or a field, and directions in which it slides are pinned. That can leave one cell's modulus a fifth too high. The moduli are Voigt's averages, an upper bound. Neighbours are counted within 0.4 Å of the sum of their covalent radii but not across four-membered rings, and their means are over the atoms. The mean bond length averages each kind of bond's median. The formation energy is from the elements' crystals and molecules, whose runs had their own cutoff and k-meshes, with no correction. The electrons' responses are plain r²SCAN's. The spectrum is of independent electrons on a finer mesh, with the empty bands raised by HSE06's shift. Tauc's line is fitted where α is 100,000 to 400,000 per cm. The index is at 1550 nm, from that spectrum alone. The index leaves out the defects' absorption, below the Tauc gap or under 0.25 eV in r²SCAN. A nearly gapless cell's index can be a fifth from the others'.", "check_against_measurements": {"summary": "Against measurements on chalcogenide films and glasses, this method's mean error, and its root-mean-square error in a change, were: density 3% low and 4% (32 cases, and 1 with no value); Young's modulus 14% low and 20% (32 cases); index 7% high and 11% (18 cases); dielectric constant κ 4% high and 24% (8 cases, and 2 with no value); Tauc gap 22% low and 29% (27 cases). Over amorphous materials of all sorts, they were 1% high and 2% for 50 bond lengths, and 1% high and 13% for 53 coordination numbers. Between like materials the Tauc gap did no better than predicting no change. There were too few cases to judge dielectric constant κ. No formation energy or thermal conductivity was compared.", "properties": {"density": {"bar": "met", "least_change_taken_as_resolved": "10%"}, "Young's modulus": {"bar": "missed, with an error in a change of 20%, against a bar of 13% and 44% for predicting no change", "least_change_taken_as_resolved": "22%"}, "refractive index": {"bar": "missed, with an error in a change of 11%, against a bar of 3.5% and 22% for predicting no change", "least_change_taken_as_resolved": "13%"}, "mean bond length": {"bar": "missed, with an error in a change of 2.7% among films, against a bar of 2% and 22% for predicting no change", "least_change_taken_as_resolved": "4%"}, "mean coordination number": {"bar": "missed, with an error in a change of 13% (15% among films), against a bar of 10% and 69% for predicting no change", "least_change_taken_as_resolved": "17%"}}, "failed": {"Tauc gap, between like materials": "an error in a change of 29%, against a bar of 9% and 24% for predicting no change"}}, "atoms_in_the_cell": {"Ge": 35, "Se": 34, "Te": 31}, "density_g_per_cm3": 4.838, "youngs_modulus_gpa": 18.587, "mean_coordination": 2.68, "mean_bond_length_angstrom": 2.52, "formation_energy_ev_per_atom": -0.068, "static_dielectric_constant": 15.561, "refractive_index": 3.372, "tauc_gap_ev": 0.778, "bulk_modulus_gpa": 14.183, "shear_modulus_gpa": 7.251, "electronic_dielectric_constant": 10.003, "hse06_gap_between_levels_at_gamma_ev": 0.847, "failures": [], "structure_from_the_learned_potential": {"cubic_cell_side_angstrom": 14.605, "positions_angstrom": {"Ge": [[1.795, 14.404, 8.732], [4.488, 5.251, 0.987], [11.332, 1.949, 11.724], [7.633, 1.153, 10.649], [13.542, 12.875, 5.352], [12.441, 1.181, 4.269], [11.679, 3.096, 2.641], [8.047, 10.406, 6.853], [10.625, 3.629, 5.755], [0.707, 10.816, 7.452], [2.553, 4.513, 6.302], [11.783, 13.129, 1.719], [9.75, 7.213, 12.631], [9.449, 3.164, 8.943], [11.512, 10.349, 13.492], [14.536, 0.28, 11.487], [14.292, 10.672, 1.171], [4.385, 2.079, 7.865], [14.006, 8.948, 4.374], [3.391, 0.912, 12.052], [13.619, 1.598, 0.192], [14.412, 7.136, 7.493], [4.373, 11.119, 7.214], [2.383, 8.225, 0.303], [14.175, 3.807, 5.629], [6.112, 13.52, 0.866], [6.445, 4.662, 7.942], [0.678, 3.65, 12.275], [9.461, 9.852, 10.132], [5.439, 2.433, 4.562], [8.391, 6.218, 0.506], [14.491, 7.859, 12.984], [6.04, 8.855, 9.488], [5.109, 12.095, 3.65], [5.062, 7.2, 12.755]], "Se": [[1.164, 13.005, 10.719], [10.931, 11.238, 11.361], [13.785, 10.99, 13.466], [12.749, 8.479, 6.351], [12.184, 4.904, 4.449], [14.126, 12.876, 1.971], [9.482, 4.957, 7.342], [12.244, 14.431, 11.217], [6.555, 2.341, 6.88], [3.856, 9.71, 9.044], [11.452, 0.625, 0.657], [0.396, 7.838, 9.689], [11.699, 7.983, 13.814], [5.778, 6.751, 10.424], [7.246, 10.391, 10.854], [0.557, 11.03, 4.873], [7.866, 8.186, 13.777], [10.066, 10.792, 8.032], [12.776, 3.253, 13.242], [0.674, 0.295, 13.751], [1.991, 10.296, 1.451], [4.437, 7.614, 1.362], [7.138, 8.291, 7.46], [2.505, 12.606, 7.038], [11.395, 3.708, 10.141], [9.505, 5.01, 13.393], [5.811, 11.27, 1.542], [0.454, 2.234, 10.252], [0.651, 6.639, 0.462], [7.452, 3.746, 10.133], [13.782, 4.914, 7.776], [12.696, 9.361, 2.434], [9.203, 1.536, 12.594], [0.051, 0.22, 4.546]], "Te": [[12.355, 1.912, 6.811], [0.018, 3.015, 2.039], [2.136, 7.501, 6.364], [2.972, 4.127, 2.814], [2.7, 8.64, 12.382], [3.048, 1.613, 5.733], [4.434, 0.156, 9.596], [4.507, 9.913, 4.915], [4.78, 5.155, 4.812], [10.0, 7.334, 10.089], [7.059, 13.688, 4.593], [11.079, 13.399, 4.302], [5.653, 1.877, 13.219], [3.711, 4.398, 8.811], [9.383, 0.649, 8.528], [10.025, 11.484, 0.704], [8.115, 7.503, 4.171], [13.986, 5.891, 11.135], [3.933, 12.855, 12.356], [8.588, 10.259, 4.324], [8.167, 14.505, 2.088], [6.557, 12.474, 7.563], [2.92, 13.415, 3.217], [6.854, 4.511, 1.716], [4.104, 0.517, 1.371], [13.4, 12.691, 7.901], [1.087, 7.048, 3.818], [4.021, 4.542, 13.13], [10.066, 6.896, 2.371], [9.142, 2.502, 4.041], [6.604, 13.563, 12.94]]}}, "structure_relaxed_by_dft": {"cubic_cell_side_angstrom": 14.661, "positions_angstrom": {"Ge": [[1.37, 14.3, 8.548], [4.051, 4.911, 0.774], [11.288, 1.937, 11.865], [7.625, 1.073, 10.757], [13.698, 12.735, 5.016], [12.598, 1.168, 4.394], [11.684, 3.027, 2.814], [8.212, 10.504, 6.922], [10.691, 3.742, 5.835], [0.753, 10.796, 7.44], [2.648, 4.506, 6.266], [11.851, 13.26, 1.929], [9.728, 7.263, 12.725], [9.322, 3.153, 9.016], [11.537, 10.474, 13.671], [0.04, 0.509, 11.576], [14.39, 10.664, 1.274], [4.48, 2.036, 7.849], [14.241, 8.937, 4.418], [3.41, 0.715, 11.865], [13.727, 1.796, 0.207], [14.557, 7.228, 7.56], [4.547, 11.154, 7.369], [2.305, 8.189, 0.111], [14.266, 3.961, 5.623], [6.12, 13.394, 0.832], [6.211, 4.914, 7.614], [0.455, 3.929, 12.299], [9.574, 9.986, 10.242], [5.468, 2.696, 4.51], [8.17, 6.265, 0.517], [14.117, 8.011, 12.908], [6.25, 8.839, 9.575], [5.262, 12.085, 3.732], [5.278, 6.911, 12.845]], "Se": [[1.126, 13.204, 10.81], [11.114, 11.289, 11.469], [13.834, 11.047, 13.644], [12.923, 8.583, 6.384], [12.198, 5.054, 4.512], [14.225, 12.895, 2.05], [9.444, 4.978, 7.41], [12.432, 14.555, 11.5], [6.62, 2.497, 6.803], [4.027, 9.617, 9.102], [11.62, 0.762, 0.864], [0.35, 7.911, 9.79], [11.692, 8.033, 14.003], [6.102, 6.714, 10.508], [7.35, 10.46, 10.957], [1.018, 10.755, 4.907], [7.921, 8.364, 13.886], [10.23, 10.885, 8.145], [12.651, 3.356, 13.361], [0.92, 0.761, 13.817], [2.046, 10.251, 1.344], [4.064, 7.215, 1.391], [7.375, 8.34, 7.53], [2.609, 12.548, 7.074], [11.328, 3.651, 10.217], [9.346, 5.064, 13.459], [5.945, 11.164, 1.639], [0.422, 2.449, 10.282], [0.452, 6.73, 0.158], [7.35, 3.541, 10.221], [13.931, 4.999, 7.827], [12.849, 9.279, 2.503], [9.248, 1.31, 12.758], [0.143, 0.324, 4.586]], "Te": [[12.415, 2.028, 6.877], [14.479, 3.673, 1.911], [2.257, 7.459, 6.447], [2.558, 3.376, 2.353], [3.205, 8.591, 12.387], [3.183, 1.648, 5.655], [4.559, 0.059, 9.471], [4.805, 9.912, 5.079], [4.946, 5.403, 5.068], [10.06, 7.447, 10.192], [7.017, 13.924, 4.581], [10.969, 13.706, 4.382], [5.49, 1.942, 13.133], [3.718, 4.34, 8.839], [9.391, 0.636, 8.558], [10.035, 11.747, 0.745], [7.698, 7.949, 3.952], [13.679, 6.041, 11.032], [4.104, 12.803, 12.318], [8.898, 10.422, 4.402], [8.153, 14.433, 2.06], [6.697, 12.569, 7.719], [2.994, 13.249, 3.266], [6.536, 4.435, 1.508], [4.103, 0.309, 1.391], [13.648, 12.862, 7.791], [1.097, 6.856, 4.006], [3.795, 4.278, 12.869], [9.707, 6.655, 2.59], [9.248, 2.633, 4.032], [6.726, 13.443, 12.994]]}}, "run_times": ["melt and quench on a learned NEP in LAMMPS, and an anneal on PET-MAD-S 1.6, 6 runs (100 atoms): 658 to 1,570 s each on 4 vCPUs (AMD EPYC, Intel Xeon).", "r²SCAN+rVV10 relaxation in VASP, 6 runs (100 atoms): 529 to 1,332 s each on 16 vCPUs (AMD EPYC, Intel Xeon).", "r²SCAN response to a field in VASP, 4 runs (100 atoms): 1,402 to 3,432 s each on 16 vCPUs (AMD EPYC, Intel Xeon).", "r²SCAN+rVV10 force constants in VASP, 4 runs (100 atoms): 540 to 691 s each on 16 vCPUs (AMD EPYC).", "r²SCAN+rVV10 elastic constants in VASP, 6 runs (100 atoms): 856 to 1,307 s each on 16 vCPUs (AMD EPYC, Intel Xeon).", "HSE06 levels in VASP, 4 runs (100 atoms): 155 to 349 s each on 16 vCPUs (AMD EPYC, Intel Xeon).", "r²SCAN optical spectrum in VASP, 4 runs (100 atoms): 542 to 1,219 s each on 16 vCPUs (AMD EPYC, Intel Xeon)."]}